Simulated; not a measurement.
{"formula": "Sc3Zn3Ga2", "space_group": "Cmcm", "property": "optical response and colour of a metal", "method": {"name": "r²SCAN", "program": "dft", "known_error": "In our tests on 21 metals, its reflectance near 633 nm missed the measured one by 4 percentage points in the median, but by 19 to 28 in copper, TiN and AuAl₂, and in an earlier test by 38 in VN."}, "notes": ["The spectrum is that of independent particles, without local fields or spin–orbit coupling. The free electrons' damping isn't calculated, but taken as 0.1 eV. The transitions between bands are smeared by 0.1 eV, and their lifetimes, which would smooth peaks and dips, are left out.", "A reflectance is a flat surface's at normal incidence, and the colour is that of its mirror reflection in daylight. They and ε are means over polarisations. The film is free-standing and has that mean ε, and the sunlight is AM1.5G. The sphere is far smaller than the wavelength, and a value for a range is a mean over photon energy.", "The lowest plasmon is taken as the first energy at which ε₁ rises through zero with an ε₂ under 2, or under 5 if that zero is sharp. The strongest peak of energy loss can lie far higher. Over 8 eV ε₁ often grazes zero, so the plasmon can be many eV wide, and another zero could have counted. Its energy hasn't been tested against measurement."], "structure": {"cell": {"a": 4.158, "b": 10.018, "c": 13.801}, "sites": [["Sc", "4c", 0, 0.1412, 0.25], ["Sc", "8f", 0, 0.4139, 0.1114], ["Zn", "4c", 0, 0.8588, 0.25], ["Zn", "8f", 0, 0.1143, 0.036], ["Ga", "8f", 0, 0.2951, 0.6068]], "relaxed_in": "r²SCAN", "starting_structure": "a calculated one from the Alexandria database"}, "values": {"unscreened_plasma_energy_of_free_electrons_eV": 2.82, "least_unscreened_plasma_energy_over_polarisations_eV": 2.33, "polarisation_of_plasmon_and_onset": "along a", "lowest_plasmon_eV": 13.91, "interband_onset_eV": null, "reflectance_percent": {"450 nm": 44, "550 nm": 50, "633 nm": 56, "650 nm": 57}, "permittivity_at_633_nm": {"ε1": -4.5, "ε2": 15}, "interband_ε2": {"0.5 eV": 65, "0.75 eV": 50, "1 eV": 44, "1.25 eV": 34, "1.5 eV": 24, "2 eV": 15, "3 eV": 10, "5 eV": 10}, "plasmonic_quality_−ε1/ε2_at_633_nm": 0.29, "colour_CIELAB": {"L*": 76, "a*": 3, "b*": 7, "C*": 7}, "sunlight_absorbed_by_an_opaque_piece_percent": 43, "daylight_through_a_10_nm_film_percent": 33, "width_of_hyperbolic_range_eV": 0.0, "absorption_of_a_small_sphere_in_water_um2_per_um3": {"400 to 700 nm": 20, "700 to 1350 nm": 5.3}, "mean_interband_ε2_from_800_to_2500_nm": 42}, "ground_state": {"method": "r²SCAN", "program": "dft", "energy_above_hull_meV_per_atom": 65, "magnetic_order": "none"}, "notes_on_the_results": {"notes": ["The free electrons' plasma energy is 2.82 eV (3.3 along a, 2.3 along b and 2.7 along c). The plasmon is given for light polarised along a, where the crystal conducts best. That polarisation's ε₁ first rises through zero at 1.26 eV, but with an ε₂ of 22 that is too damped to count as a plasmon. The lowest zero that is sharp, or has little loss, is the plasmon at 13.91 eV.", "Up to 8 eV, the mean ε₂ of the transitions between bands has a local peak of 13 at 4.3 eV. For light polarised along a, the ε₂ of the transitions between bands is already over 1 at 0.3 eV, the lowest energy that is looked at, so no onset is given. A clear window, in which it stays under 1 just above the plasmon, is looked for only where the plasmon lies under 5 eV.", "At 633 nm, by axis, ε is −0.71 + 15i along a, −6.8 + 17i along b and −5.9 + 14i along c. Depending on the polarisation, it reflects 50% along a, 60% along b and 58% along c, a contrast of 11 points by the unrounded values.", "The absorption of a small sphere of it in water has no strong, clear peak between 0.5 and 5 eV, but rises to 50 μm² per μm³ by 5 eV. The sphere's plasmon needs ε₁ near −3.5 and a small ε₂.", "From 2.01 eV to 3.00 eV, ε₁ is negative for one polarisation and positive for another, and that is the widest of several such stretches. But to count as hyperbolic it has to be larger in size than ε₂ in both, and no such range is 0.05 eV wide. Within that stretch it comes nearest at 2.56 eV, where ε is 2.2 + 13i along a, −2.0 + 10i along b and 0.65 + 12i along c."]}, "run_times": {"this_property": ["r²SCAN single point with independent-particle optics (16 atoms, 288 k-points, 144-point k-mesh for the optics, 211 bands, k·p interpolation between the k-points): 81 s on 16 vCPUs (Intel Xeon)."]}}